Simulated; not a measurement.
{"formula": "ZrTi2Ni4Sb4", "space_group": "I-42m", "property": "orbital make-up of the electronic states", "method": {"name": "r²SCAN, with Löwdin's projections of the states", "program": "our DFT code", "known_error": "In our tests on 61 crystals, our DFT code and VASP agreed within 0.05 eV on a centre and 1 point on a share nine times in ten, but another choice of orbitals often changes a share by 10 to 60% of itself, and typically moves a centre by 0.1 eV, or by 0.3 for an early metal's d and 0.7 for a metal's p."}, "notes": ["Our DFT code projects the states on free atoms' orbitals, made orthogonal by Löwdin's method, and our own script averages over energy, so counts and shares are approximate.", "A shell's centre is the mean energy of the middle 80% of its filled states, over all its element's atoms, and its marks are the means around their 10% and 90% points. Its count includes its share of the bonds, so a formally empty shell has one too.", "Energies are from the valence-band top, and states are counted down to −12 eV, or −17 for Zr 4d, Ti 3d, Sb 5s and Sb 5p. A shell may have gaps between its marks, so its centre is a mean and needn't be a level. Weight in a distant band can pull a mark far out, and the centre too.", "The shares of the highest filled and the lowest empty state are means over any states that are degenerate with them. Those within 0.3 eV can differ, since a flatter band nearby can outweigh that state.", "The rest of the states lies in shells that aren't named, such as most elements' outer s, or in no orbital, as between the atoms. Most metals' empty p shells aren't projected on, so their neighbours' counts and shares take in part of that weight.", "These states are calculated without spin–orbit coupling, which would split Sb 5p."], "caution": "The crystal's structure or ground state is in some doubt; see the notes after the results.", "structure": {"cell": {"a": 5.954, "c": 11.733}, "sites": [["Zr", "2a", 0, 0, 0], ["Ti", "4d", 0, 0.5, 0.25], ["Ni", "8i", 0.2408, 0.2408, 0.1328], ["Sb", "4c", 0, 0.5, 0], ["Sb", "4e", 0, 0, 0.2635]], "relaxed_in": "r²SCAN", "starting_structure": "a calculated one from the Open Quantum Materials Database"}, "values": {"filled_shells": {"Zr 4d": {"electrons_per_atom": 3.2, "centre_eV": -2.24, "lower_mark_eV": -6.1, "upper_mark_eV": -0.3}, "Ti 3d": {"electrons_per_atom": 2.9, "centre_eV": -1.72, "lower_mark_eV": -4.6, "upper_mark_eV": -0.2}, "Ni 3d": {"electrons_per_atom": 8.9, "centre_eV": -1.97, "lower_mark_eV": -3.3, "upper_mark_eV": -0.9}, "Sb 5s": {"electrons_per_atom": 1.6, "centre_eV": -9.68, "lower_mark_eV": -10.5, "upper_mark_eV": -6.4}, "Sb 5p": {"electrons_per_atom": 3.8, "centre_eV": -3.05, "lower_mark_eV": -5.0, "upper_mark_eV": -0.6}}, "shares_within_0.3_eV_of_the_valence_band_top_percent": {"Ti 3d": 31, "Ni 3d": 26, "Sb 5p": 23, "Zr 4d": 14, "Sb 5s": 1, "the rest": 7}, "shares_within_0.3_eV_of_the_conduction_band_bottom_percent": {"Ti 3d": 44, "Ni 3d": 31, "Sb 5p": 14, "Zr 4d": 7, "Sb 5s": 1, "the rest": 4}, "shares_of_the_highest_filled_state_percent": {"Ti 3d": 48, "Sb 5p": 33, "Ni 3d": 10, "the rest": 9}, "shares_of_the_lowest_empty_state_percent": {"Ti 3d": 42, "Ni 3d": 36, "Sb 5p": 15, "Zr 4d": 3, "the rest": 4}}, "ground_state": {"method": "r²SCAN", "program": "our DFT code", "energy_above_hull_meV_per_atom": 11, "magnetic_order": "none"}, "notes_on_the_results": {"notes": ["The remaining notes are on the crystal's structure and ground state.", "Without spin–orbit coupling, a narrow gap in r²SCAN of a compound of Sb, Te, Hg or Tl can be too wide as well as too narrow."]}, "run_times": {"this_property": ["Our DFT code, r²SCAN single point with density of states (11 atoms, 6×6×6 k-mesh, 11×11×11 k-mesh for the density of states): 37 s on 16 vCPUs (AMD EPYC)."]}}